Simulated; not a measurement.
{"material": "amorphous Hf₀.₇Ti₀.₃O₁.₄₅N₀.₃₆ on monolayer WSe₂", "family": "amorphous insulators on monolayer channels", "design": {"channel": "WSe2", "host": "Hf", "guest": "Ti", "share": 0.3, "nitrogen": 0.2}, "what": "one periodic stack of amorphous Hf₀.₇Ti₀.₃O₁.₄₅N₀.₃₆ and monolayer WSe₂, with two interfaces", "formula": "Hf30Ti13W12H8N16O66Se24", "method": "A stack is periodic, with one perfect trigonal prismatic sheet of 12 formula units between the two faces of a film of the insulator. The film was melted and quenched alone by the learned potential PET-MAD, with every mass set to 25 u, and four hydrogens on each face, which extra anions balance (two H₂O in an oxide). Restraints kept it within 21 Å, the anions apart, and each hydrogen on an anion near its face. That potential, with D3's dispersion, laid the sheet on the film and set the stack's height. Then r²SCAN+rVV10 relaxed its atoms for up to about eight steps at Γ, and r²SCAN at one other k-point lined up the sheet and the film's middle by the potentials at their atoms. The insulator's edges are medians over 6 cells of the glass alone, which PET-MAD quenched and r²SCAN relaxed. They are from PBE0 with 1/ε∞ of exact exchange, in one snapshot of PET-MAD's zero-point and 300 K vibrations. The sheet is cut from the 2H crystal, as r²SCAN+rVV10 relaxes that. Its edges are the free sheet's in HSE06, each moved as spin–orbit coupling moves r²SCAN's. The code is our DFT code, but for the crystal, the spin–orbit shifts and the glass's ε∞, which are VASP's.", "check_against_measurements": {"summary": "This method failed its check, against 20 barriers for holes by photoemission on MoS₂ and WS₂ of one or more layers. A change of insulator was 1.31 eV off (root mean square), where 0.5 was allowed and predicting no change gives 1.28. The values were 1.0 eV off, and the worst, one each of TiO₂ and ZnO, 2.5 eV. Three changes of channel on silica were 0.95 eV off, against 0.57. Six conduction edges by internal photoemission were from 0.4 eV too low to 1.4 eV too high. These figures are from before hydrogen was tethered to the anions in the melt. The channel's gap, which the barrier for electrons subtracts, is unchecked, as are the density, the permittivity and the bonds.", "properties": {}}, "caveats": ["The barriers rest on the dipoles of the film's faces, which the potential and the assumed amount of hydrogen set, and the standard errors leave that out. The potential feels no long-range field, and nothing keeps a film unpolarised. So a stack's barriers are for the film's middle, between faces whose own can differ by 2 eV. An insulator that is grown on a sheet may meet it quite differently, and its screening of the sheet's gap isn't included.", "A stack has a gap if r²SCAN gives it over 0.3 eV at its one k-point. The others are averaged in, and the mean is unsound if they are the majority.", "By our own rule, a cell is partly crystallised if its cations' strongest Bragg peak is over half a perfect crystal's. Glassy ones have 0.15 to 0.4 of it, and some lie between.", "The hybrid's gaps of these glasses can miss those of real films by about 2 eV either way. Silica's is 9.9 eV against a measured 8.9 (Afanas'ev and Stesmans, 2000).", "The quick quench leaves defects in some films, such as molecules of water, or silicon with under four anions."], "this_stack": {"electron_barrier_ev": 0.83, "hole_barrier_ev": 1.5, "r2scan_gap_at_one_k_point_ev": 2.135}, "mean_of_all_stacks": {"electron_barrier_ev": 0.679, "hole_barrier_ev": 1.654, "percent_with_a_gap": 100.0}, "partly_crystallised": false, "strongest_bragg_peak_of_the_cations": 0.276, "closest_pair_across_without_hydrogen": {"atoms": "Se–N", "angstrom": 2.89}, "hydrogens_on_no_anion": 0, "oxygens_with_two_or_more_hydrogens": 0, "quench_ps": 14.4, "structure_from_learned_potential": {"lattice_angstrom": [[11.424, 0.0, 0.0], [-5.712, 9.894, 0.0], [0.0, 0.0, 25.749]], "sites_fractional": [["W", 0.1684, 0.684, 0.0745], ["Se", 0.8348, 0.3506, 0.0101], ["Se", 0.8358, 0.352, 0.14], ["W", 0.3366, 0.0183, 0.0744], ["Se", 0.0016, 0.6845, 0.0101], ["Se", 0.0015, 0.6828, 0.1386], ["W", 0.1687, 0.1863, 0.0743], ["Se", 0.8345, 0.8514, 0.0107], ["Se", 0.8353, 0.8526, 0.1396], ["W", 0.3352, 0.5176, 0.0751], ["Se", 0.0009, 0.1842, 0.01], ["Se", 0.0025, 0.1859, 0.1394], ["W", 0.5008, 0.8504, 0.0756], ["Se", 0.1689, 0.5172, 0.0102], ["Se", 0.1681, 0.5177, 0.1395], ["W", 0.5019, 0.3515, 0.075], ["Se", 0.1684, 0.0176, 0.0102], ["Se", 0.1716, 0.0215, 0.1378], ["W", 0.6677, 0.6842, 0.0754], ["Se", 0.3361, 0.3522, 0.01], ["Se", 0.3349, 0.351, 0.1397], ["W", 0.8356, 0.0191, 0.0754], ["Se", 0.5022, 0.6851, 0.0107], ["Se", 0.501, 0.6838, 0.1401], ["W", 0.6688, 0.1861, 0.0755], ["Se", 0.3359, 0.8508, 0.0103], ["Se", 0.3337, 0.851, 0.1395], ["W", 0.8347, 0.5171, 0.0747], ["Se", 0.503, 0.1854, 0.0103], ["Se", 0.5013, 0.1847, 0.1398], ["W", 0.0019, 0.8511, 0.0749], ["Se", 0.6685, 0.5185, 0.0103], ["Se", 0.6688, 0.5178, 0.1397], ["W", 0.0016, 0.3512, 0.0748], ["Se", 0.6678, 0.0185, 0.012], ["Se", 0.6683, 0.0183, 0.1401], ["O", 0.2006, 0.8595, 0.7774], ["O", 0.4623, 0.5049, 0.4745], ["O", 0.9583, 0.8849, 0.7699], ["O", 0.8938, 0.2186, 0.3971], ["N", 0.9022, 0.8231, 0.3283], ["O", 0.7245, 0.4705, 0.4653], ["O", 0.6226, 0.051, 0.698], ["Hf", 0.7729, 0.7538, 0.7555], ["Hf", 0.3879, 0.5281, 0.6881], ["O", 0.3026, 0.8057, 0.6832], ["Ti", 0.8772, 0.6466, 0.4779], ["N", 0.1016, 0.1401, 0.3731], ["O", 0.8838, 0.2721, 0.4986], ["O", 0.3831, 0.3158, 0.2857], ["Ti", 0.4094, 0.601, 0.4097], ["O", 0.5014, 0.6631, 0.6339], ["Hf", 0.3265, 0.2964, 0.5908], ["Hf", 0.0958, 0.0226, 0.5339], ["O", 0.3747, 0.7673, 0.5516], ["O", 0.1593, 0.5914, 0.7899], ["O", 0.6806, 0.4001, 0.3485], ["Hf", 0.7421, 0.2207, 0.7434], ["O", 0.1556, 0.3714, 0.4564], ["O", 0.094, 0.8186, 0.3832], ["Ti", 0.5603, 0.9382, 0.5571], ["O", 0.9229, 0.4814, 0.401], ["O", 0.3612, 0.9013, 0.3875], ["O", 0.5887, 0.7304, 0.4258], ["O", 0.4231, 0.0191, 0.4711], ["Hf", 0.7851, 0.2997, 0.366], ["Hf", 0.4012, 0.6086, 0.5329], ["Hf", 0.388, 0.2456, 0.708], ["O", 0.1845, 0.4666, 0.7035], ["Hf", 0.9166, 0.4934, 0.6178], ["Hf", 0.0878, 0.8045, 0.2979], ["Hf", 0.4021, 0.0907, 0.5394], ["O", 0.3369, 0.6449, 0.4637], ["O", 0.2355, 0.0048, 0.3054], ["O", 0.7453, 0.6516, 0.527], ["Hf", 0.7373, 0.8142, 0.4791], ["O", 0.0896, 0.9073, 0.6786], ["Hf", 0.9929, 0.921, 0.4037], ["Hf", 0.0713, 0.2745, 0.6597], ["O", 0.9349, 0.2796, 0.7175], ["O", 0.2688, 0.4393, 0.5685], ["N", 0.0876, 0.6906, 0.602], ["Ti", 0.0335, 0.4646, 0.7359], ["Ti", 0.8563, 0.1112, 0.4574], ["N", 0.4367, 0.9891, 0.5972], ["Ti", 0.136, 0.9576, 0.7498], ["N", 0.8259, 0.9595, 0.4086], ["O", 0.4828, 0.2758, 0.6293], ["Ti", 0.9009, 0.9123, 0.262], ["O", 0.2423, 0.7606, 0.2879], ["O", 0.9648, 0.0801, 0.6772], ["O", 0.6131, 0.1327, 0.3434], ["Hf", 0.8258, 0.6029, 0.3557], ["Ti", 0.9398, 0.9237, 0.6546], ["O", 0.2502, 0.0848, 0.5934], ["O", 0.763, 0.561, 0.6338], ["O", 0.9504, 0.6066, 0.3051], ["O", 0.6411, 0.5979, 0.3341], ["O", 0.5153, 0.4885, 0.5724], ["O", 0.2733, 0.2162, 0.5114], ["O", 0.452, 0.8679, 0.809], ["Hf", 0.2185, 0.8777, 0.4483], ["O", 0.2243, 0.5998, 0.3801], ["Hf", 0.4994, 0.3985, 0.3437], ["O", 0.7189, 0.1185, 0.8058], ["O", 0.9934, 0.5519, 0.6927], ["Hf", 0.0693, 0.3242, 0.5356], ["N", 0.7617, 0.9411, 0.2972], ["Hf", 0.701, 0.8001, 0.3532], ["O", 0.6814, 0.9206, 0.8958], ["Hf", 0.2404, 0.8951, 0.6333], ["O", 0.9985, 0.3612, 0.6076], ["N", 0.8856, 0.2721, 0.2983], ["O", 0.5864, 0.2732, 0.7304], ["O", 0.781, 0.5825, 0.7475], ["Hf", 0.4917, 0.1096, 0.3995], ["O", 0.0091, 0.1297, 0.4903], ["N", 0.5225, 0.4695, 0.7106], ["Ti", 0.3274, 0.7587, 0.3436], ["O", 0.8683, 0.4123, 0.7801], ["N", 0.7561, 0.7914, 0.6727], ["O", 0.1743, 0.0297, 0.4472], ["Hf", 0.6042, 0.8551, 0.6839], ["O", 0.1212, 0.5227, 0.5222], ["Hf", 0.0931, 0.5212, 0.4411], ["O", 0.534, 0.2926, 0.5181], ["Ti", 0.6782, 0.46, 0.6973], ["O", 0.6504, 0.9435, 0.6116], ["O", 0.7049, 0.8958, 0.7515], ["N", 0.0695, 0.6819, 0.4727], ["O", 0.6719, 0.2246, 0.4368], ["Hf", 0.2342, 0.2507, 0.4336], ["Hf", 0.9132, 0.1093, 0.3335], ["Hf", 0.6764, 0.665, 0.6039], ["O", 0.3588, 0.427, 0.3841], ["O", 0.6011, 0.7536, 0.5412], ["O", 0.6744, 0.7452, 0.8245], ["Hf", 0.3103, 0.7734, 0.7572], ["N", 0.4736, 0.717, 0.3404], ["O", 0.8296, 0.446, 0.5473], ["O", 0.4101, 0.2327, 0.3945], ["O", 0.3684, 0.0636, 0.6861], ["Ti", 0.1723, 0.711, 0.5415], ["N", 0.002, 0.8338, 0.2331], ["O", 0.9451, 0.8704, 0.4874], ["O", 0.445, 0.7049, 0.7281], ["O", 0.7105, 0.982, 0.4975], ["Hf", 0.2033, 0.1512, 0.3042], ["Hf", 0.5557, 0.149, 0.6476], ["Hf", 0.6399, 0.9255, 0.822], ["O", 0.2405, 0.1377, 0.7589], ["O", 0.9368, 0.9051, 0.586], ["O", 0.7493, 0.3306, 0.6594], ["N", 0.8223, 0.7082, 0.4221], ["Ti", 0.7266, 0.2995, 0.507], ["N", 0.2087, 0.9039, 0.5311], ["N", 0.0254, 0.0962, 0.2695], ["N", 0.2741, 0.3145, 0.6657], ["Ti", 0.5854, 0.4689, 0.5056], ["O", 0.0967, 0.1963, 0.5857], ["O", 0.6309, 0.1472, 0.5492], ["H", 0.4479, 0.6585, 0.3074], ["H", 0.83, 0.238, 0.2651], ["H", 0.0663, 0.8814, 0.2031], ["H", 0.9722, 0.3583, 0.2883], ["H", 0.6942, 0.9794, 0.9246], ["H", 0.6832, 0.7178, 0.8589], ["H", 0.8419, 0.4818, 0.7773], ["H", 0.1135, 0.607, 0.8181]]}, "structure_after_r2scan": {"lattice_angstrom": [[11.424, 0.0, 0.0], [-5.712, 9.894, 0.0], [0.0, 0.0, 25.749]], "sites_fractional": [["W", 0.1884, 0.7285, 0.0784], ["Se", 0.8543, 0.3946, 0.014], ["Se", 0.8551, 0.3959, 0.1441], ["W", 0.3565, 0.0623, 0.0787], ["Se", 0.0212, 0.7288, 0.0137], ["Se", 0.021, 0.7246, 0.143], ["W", 0.1881, 0.2305, 0.0789], ["Se", 0.8548, 0.8954, 0.0155], ["Se", 0.8563, 0.8957, 0.1454], ["W", 0.3555, 0.5623, 0.0793], ["Se", 0.0202, 0.2279, 0.0143], ["Se", 0.0225, 0.2307, 0.1445], ["W", 0.5214, 0.8949, 0.0797], ["Se", 0.1888, 0.5615, 0.0141], ["Se", 0.1881, 0.5624, 0.1438], ["W", 0.5207, 0.395, 0.0793], ["Se", 0.188, 0.062, 0.0145], ["Se", 0.1913, 0.0653, 0.1426], ["W", 0.688, 0.7288, 0.0803], ["Se", 0.3551, 0.396, 0.0141], ["Se", 0.3545, 0.3957, 0.1444], ["W", 0.8557, 0.0628, 0.0803], ["Se", 0.5228, 0.7291, 0.0148], ["Se", 0.5207, 0.7284, 0.1449], ["W", 0.6881, 0.2294, 0.0796], ["Se", 0.3564, 0.8956, 0.014], ["Se", 0.3538, 0.8948, 0.1441], ["W", 0.8544, 0.5613, 0.0786], ["Se", 0.5222, 0.2295, 0.0142], ["Se", 0.5211, 0.2286, 0.1443], ["W", 0.0218, 0.8941, 0.0797], ["Se", 0.6871, 0.5629, 0.0146], ["Se", 0.6882, 0.5608, 0.1444], ["W", 0.0212, 0.3952, 0.079], ["Se", 0.689, 0.0625, 0.0157], ["Se", 0.6878, 0.0626, 0.1448], ["O", 0.2082, 0.8548, 0.7749], ["O", 0.457, 0.4937, 0.4781], ["O", 0.9734, 0.8808, 0.7475], ["O", 0.8833, 0.2137, 0.3933], ["N", 0.8948, 0.815, 0.3277], ["O", 0.6827, 0.4201, 0.4653], ["O", 0.6095, 0.0323, 0.7015], ["Hf", 0.7845, 0.7545, 0.7552], ["Hf", 0.3816, 0.5184, 0.6814], ["O", 0.2958, 0.7886, 0.6796], ["Ti", 0.8571, 0.5941, 0.4713], ["N", 0.0983, 0.1268, 0.3726], ["O", 0.8877, 0.2787, 0.4878], ["O", 0.3695, 0.3066, 0.2848], ["Ti", 0.4081, 0.5912, 0.4157], ["O", 0.5085, 0.6614, 0.6311], ["Hf", 0.3291, 0.2815, 0.5879], ["Hf", 0.0734, 0.0188, 0.5344], ["O", 0.3807, 0.7549, 0.5586], ["O", 0.1581, 0.5822, 0.7855], ["O", 0.6726, 0.3954, 0.3414], ["Hf", 0.7402, 0.2108, 0.7423], ["O", 0.1431, 0.3517, 0.4495], ["O", 0.0849, 0.8133, 0.3858], ["Ti", 0.5648, 0.9237, 0.5571], ["O", 0.8851, 0.4679, 0.4065], ["O", 0.3427, 0.8687, 0.3876], ["O", 0.5904, 0.715, 0.4234], ["O", 0.4069, 0.0151, 0.4619], ["Hf", 0.7605, 0.283, 0.3616], ["Hf", 0.4103, 0.6, 0.5408], ["Hf", 0.3828, 0.2439, 0.709], ["O", 0.1787, 0.458, 0.6975], ["Hf", 0.9007, 0.4603, 0.6137], ["Hf", 0.0955, 0.8009, 0.3025], ["Hf", 0.4012, 0.066, 0.5351], ["O", 0.353, 0.6448, 0.4702], ["O", 0.2576, 0.0022, 0.3181], ["O", 0.7429, 0.6287, 0.5233], ["Hf", 0.7343, 0.793, 0.4778], ["O", 0.0987, 0.8962, 0.6652], ["Hf", 0.99, 0.9185, 0.4049], ["Hf", 0.0649, 0.2595, 0.6568], ["O", 0.931, 0.2671, 0.7158], ["O", 0.2665, 0.429, 0.5745], ["N", 0.0772, 0.6555, 0.5989], ["Ti", 0.0288, 0.4529, 0.7319], ["Ti", 0.8341, 0.0915, 0.4533], ["N", 0.4465, 0.987, 0.5981], ["Ti", 0.1671, 0.9574, 0.7366], ["N", 0.8184, 0.9506, 0.4062], ["O", 0.4741, 0.2634, 0.6347], ["Ti", 0.906, 0.9125, 0.2617], ["O", 0.2331, 0.7416, 0.2884], ["O", 0.9583, 0.0661, 0.6772], ["O", 0.5941, 0.1242, 0.3334], ["Hf", 0.8166, 0.5989, 0.3517], ["Ti", 0.9394, 0.9098, 0.6579], ["O", 0.2487, 0.0732, 0.5805], ["O", 0.754, 0.541, 0.6341], ["O", 0.954, 0.605, 0.3067], ["O", 0.6346, 0.5948, 0.3301], ["O", 0.5166, 0.4868, 0.576], ["O", 0.2259, 0.2292, 0.5108], ["O", 0.4544, 0.8541, 0.8062], ["Hf", 0.2075, 0.8588, 0.4499], ["O", 0.203, 0.5742, 0.3854], ["Hf", 0.4929, 0.3946, 0.3407], ["O", 0.7229, 0.1114, 0.805], ["O", 0.974, 0.5288, 0.6893], ["Hf", 0.0805, 0.3057, 0.5313], ["N", 0.7622, 0.9422, 0.2951], ["Hf", 0.692, 0.7961, 0.3496], ["O", 0.6594, 0.9144, 0.8991], ["Hf", 0.233, 0.8634, 0.6242], ["O", 0.9891, 0.3385, 0.6024], ["N", 0.8777, 0.2678, 0.295], ["O", 0.588, 0.2699, 0.7311], ["O", 0.7756, 0.5747, 0.7493], ["Hf", 0.4604, 0.0818, 0.3871], ["O", 0.9723, 0.1081, 0.4947], ["N", 0.5144, 0.4643, 0.7107], ["Ti", 0.3079, 0.7259, 0.3453], ["O", 0.8671, 0.4012, 0.7788], ["N", 0.7537, 0.7763, 0.6739], ["O", 0.1707, 0.0228, 0.4535], ["Hf", 0.6045, 0.8443, 0.6833], ["O", 0.1203, 0.4981, 0.5172], ["Hf", 0.0576, 0.4802, 0.4402], ["O", 0.4734, 0.2701, 0.5281], ["Ti", 0.6704, 0.4548, 0.6994], ["O", 0.6604, 0.942, 0.6115], ["O", 0.6999, 0.8805, 0.7516], ["N", 0.0555, 0.6551, 0.4721], ["O", 0.6483, 0.194, 0.428], ["Hf", 0.2363, 0.2442, 0.4303], ["Hf", 0.9118, 0.1098, 0.331], ["Hf", 0.6918, 0.6649, 0.6024], ["O", 0.3599, 0.4219, 0.3852], ["O", 0.6114, 0.7467, 0.542], ["O", 0.7156, 0.7708, 0.8294], ["Hf", 0.3117, 0.7625, 0.7544], ["N", 0.4619, 0.7014, 0.3417], ["O", 0.8138, 0.4259, 0.5427], ["O", 0.4021, 0.2247, 0.3898], ["O", 0.3474, 0.0471, 0.69], ["Ti", 0.1616, 0.6767, 0.5383], ["N", 0.0394, 0.8649, 0.2386], ["O", 0.9388, 0.8719, 0.485], ["O", 0.4402, 0.6911, 0.724], ["O", 0.6933, 0.9607, 0.4938], ["Hf", 0.2024, 0.1345, 0.3045], ["Hf", 0.5404, 0.1318, 0.6531], ["Hf", 0.6418, 0.9201, 0.8228], ["O", 0.2364, 0.1279, 0.7593], ["O", 0.9148, 0.8773, 0.5874], ["O", 0.7379, 0.2971, 0.6558], ["N", 0.8163, 0.6853, 0.4238], ["Ti", 0.7261, 0.2806, 0.4965], ["N", 0.2208, 0.8703, 0.5327], ["N", 0.0265, 0.0949, 0.2698], ["N", 0.2684, 0.2996, 0.6643], ["Ti", 0.5711, 0.4484, 0.5094], ["O", 0.0834, 0.1713, 0.5877], ["O", 0.6183, 0.127, 0.5328], ["H", 0.4385, 0.6345, 0.3115], ["H", 0.8247, 0.2342, 0.2614], ["H", 0.1104, 0.9249, 0.2123], ["H", 0.9615, 0.3581, 0.2865], ["H", 0.6563, 0.9722, 0.9255], ["H", 0.7248, 0.7464, 0.8643], ["H", 0.8404, 0.4705, 0.7773], ["H", 0.1161, 0.5915, 0.8165]]}, "definitions": "The barrier for holes is the channel's valence edge less the insulator's, and that for electrons is the insulator's conduction edge less the channel's. By our own rule, the glass's valence edge passes over one filled level for every 20 anions, which in oxides usually puts it 0.2 to 0.7 eV under the highest, and with nitrogen can put it further. Its conduction edge passes over up to as many empty levels that are spread over fewer than ten atoms.", "run_times": ["r²SCAN and HSE06 on the channel in our DFT code, 2 runs (3 to 12 atoms): 24 to 45 s each on 16 vCPUs (AMD EPYC, Intel Xeon).", "melt, quench and vibrations of the glass with PET-MAD, 6 runs (104 atoms): 2,166 to 2,610 s each on 4 vCPUs (AMD EPYC).", "r²SCAN relaxation of the glass in our DFT code, 6 runs (104 atoms): 320 to 1,186 s each on 16 vCPUs (AMD EPYC, Intel Xeon).", "levels of the glass in our DFT code, once with HSE06 and twice with dielectric-dependent PBE0, 6 runs (104 atoms): 427 to 773 s each on 16 vCPUs (AMD EPYC, Intel Xeon).", "melt and quench of the film with PET-MAD, 16 runs (133 atoms): 2,144 to 3,457 s each on 4 vCPUs (AMD EPYC).", "relaxation of the sheet on the film with PET-MAD and D3, 16 runs (169 atoms): 366 to 717 s each on 4 vCPUs (AMD EPYC).", "r²SCAN+rVV10 relaxation of the stack in our DFT code, 16 runs (169 atoms): 132 to 255 s each on 16 vCPUs (AMD EPYC, Intel Xeon)."]}